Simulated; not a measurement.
{"formula": "CuWO4", "space_group": "P-1", "property": "relaxed structure and formation energy", "method": {"name": "r²SCAN", "program": "dft", "known_error": "On oxides and halides in our tests, it missed measured formation enthalpies by 0.07 eV per atom and volumes by 1% on average. Its competing phases and elements may have used one too. Put on one zero, their energies agreed within 0.13 meV per atom in nine of ten, but about one magnetic run in fifty ended in another state."}, "notes": ["A learned potential took the relaxation's first steps, and DFT finished it. No distortion of lower symmetry was looked for, except any that an order of spins or orbitals brings, so the crystal may be unstable against one.", "The values with spin–orbit coupling rest on a further run, with no atom moved and the spins started along c. All the others leave it out.", "The hull is built from a list of measured and predicted phases of these elements, in the same method. Most of those were relaxed by a learned potential and then loosely by DFT, which in a few left the potential's cell as it was.", "In our tests the cohesive energies of 22 transition metals missed by 0.4 eV per atom on average, and a compound carries its elements' errors in proportion.", "A label such as O1 counts that element's sites, in the structure's order.", "A crystal with this formula and space group has been made, but this one began from another, predicted structure, and needn't have the same arrangement of atoms.", "The formation energy is relative to fcc Cu, bcc W and O₂ molecules.", "Its gap is called direct or indirect in the zone of the magnetic cell, which is twice as large as the crystal's primitive cell and folds its bands.", "r²SCAN can choose the wrong magnetic order, or give one to a crystal that really has none."], "caution": "Some of these results are doubtful; see the notes after them.", "values": {"formation_energy_eV_per_atom": -1.754, "energy_above_hull_meV_per_atom": 45, "cohesive_energy_eV_per_atom": 5.62, "band_gap_eV": 1.67, "gap_is_direct": false, "least_direct_gap_eV": 1.72, "density_g_per_cm3": 6.07, "volume_Å3_per_atom": 14.2, "magnetic_order": "antiferromagnetic", "kind_of_order_is_decided_in_this_method": true, "net_moment_μB_per_formula_unit": 0.0, "formation_energy_with_spin_orbit_eV_per_atom": -1.745, "band_gap_with_spin_orbit_eV": 1.66, "dimensions_of_bonding": 3, "is_polar": false, "nearest_neighbours_Å": {"W–O": 1.75, "Cu–O": 1.88}, "neighbours": {"Cu": "5 O (4 at 1.88 to 1.95 and 1 at 2.31 Å) [distorted CuO₅ square pyramid]", "W": "6 O at 1.75 to 2.28 Å [WO₆ octahedron, uneven bonds, angles 74 to 102°]", "O1": "2 W at 1.89 and 2.28 Å and 1 Cu at 1.95 Å", "O2": "1 W at 1.86 Å and 2 Cu at 1.93 and 1.95 Å", "O3": "1 W at 1.75 Å and 1 Cu at 1.88 Å (W–O–Cu 170°)", "O4": "2 W at 1.89 and 2.05 Å (106° apart) and 1 Cu at 2.31 Å"}, "shortest_distances_of_other_pairs_Å": {"Cu–Cu": 2.93, "Cu–W": 3.08, "W–W": 3.14}, "lowest_mixture_of_other_formulas": [{"formula": "WO3", "space_group": "Pbcn", "share_of_atoms": 0.667, "formation_energy_eV_per_atom": -2.313, "structure_is_from": "the Materials Project"}, {"formula": "CuO", "space_group": "C2/c", "share_of_atoms": 0.333, "formation_energy_eV_per_atom": -0.771, "structure_is_from": "the Materials Project"}], "energy_above_that_mixture_meV_per_atom": 45}, "measured": ["Measured on CuWO4 (triclinic, wolframite-related, P-1): band gap 2.3 eV (300 K, optical absorption).", "Measured on CuWO4 (phase not stated): band gap 2.3 eV (approximate, n-type).", "Measured on CuWO4 (distorted wolframite, P-1): density 7.79 g/cm³ (single crystal, X-ray density, X-ray diffraction)."], "structure": {"cell": {"a": 4.912, "b": 5.89, "c": 6.534, "alpha": 74.04, "beta": 91.72, "gamma": 70.98}, "sites": [["Cu", "2i", 0.1516, 0.2895, 0.1913], ["W", "2i", 0.3284, 0.3462, 0.6414], ["O", "2i", 0.0522, 0.2828, 0.4793], ["O", "2i", 0.1513, 0.3783, 0.8838], ["O", "2i", 0.4145, 0.957, 0.2545], ["O", "2i", 0.4515, 0.4478, 0.3432]], "relaxed_in": "r²SCAN", "before_relaxation": {"source": "a calculated one from the Alexandria database", "space_group": "P-1", "cell": {"a": 5.083, "b": 6.114, "c": 6.681, "alpha": 72.67, "beta": 89.91, "gamma": 68.3}, "sites": [["Cu", "2i", 0.1514, 0.2895, 0.1891], ["W", "2i", 0.3248, 0.3556, 0.6334], ["O", "2i", 0.0511, 0.2903, 0.4773], ["O", "2i", 0.1514, 0.3763, 0.8837], ["O", "2i", 0.4174, 0.9568, 0.2614], ["O", "2i", 0.4537, 0.4525, 0.342]]}}, "notes_on_the_results": {"notes": ["Through its 5 O, Cu shares edges with 1 Cu and 2 W, and corners with 3 W. Through its 6 O, W shares edges with 2 Cu and 2 W, and corners with 3 Cu.", "Another structure of this formula, a measured one (COD 2101692) in space group P-1 too but with its atoms arranged differently, lies 40 meV per atom below the crystal. That structure has a formation energy of −1.794 eV per atom and 11.2 Å³ per atom, and is listed with 12 atoms in its primitive cell. On its own mesh of k-points, that structure's gap is 1.2 eV in r²SCAN (a full calculation may find another magnetic order, and a gap that differs by about 1 eV).", "Without a U, the gap in r²SCAN of a compound with moments on an open d shell can be several times too narrow."]}, "run_times": {"relaxation_and_ground_state": ["The learned potential PET-MAD, first guess at the structure, which DFT may not use (12 atoms): 11 s on 4 vCPUs (Intel Xeon).", "r²SCAN single point, 7 runs (12 atoms): from 10 s (60 k-points, light settings) to 18 s (60 k-points, spin-polarised) on 4 vCPUs (AMD EPYC), summing to 99 s.", "r²SCAN single point, 17 runs (spin-polarised): from 7 s (24 atoms, 32 k-points, light settings) to 26 s (24 atoms, 144 k-points) on 16 vCPUs (AMD EPYC), summing to 3.7 min.", "r²SCAN relaxation, 2 runs (spin-polarised): 15 s (12 atoms, 60 k-points, 8 steps) and 21 s (24 atoms, 30 k-points, 7 steps) on 16 vCPUs (AMD EPYC).", "r²SCAN single point with band energies, 3 runs (24 atoms, spin-polarised): from 14 s (24 k-points, bands at 15 k-points) to 53 s (144 k-points, bands at 129 k-points) on 16 vCPUs (AMD EPYC), summing to 1.7 min.", "r²SCAN+SOC single point with band energies (24 atoms, 24 k-points, bands at 15 k-points): 4.1 min on 16 vCPUs (Intel Xeon).", "Together these used 2.8 vCPU-hours."]}}